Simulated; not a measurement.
{"reaction": "MgCp2(NH2Me) → MgCp2 + MeNH2", "what": "Loss of NH2Me from bis(cyclopentadienyl)(methylamine)magnesium as a neutral molecule, in the gas", "ligands": {"Cp": "cyclopentadienyl", "NH2Me": "methylamine"}, "about": "Each species is calculated as one uncharged molecule in vacuum, in its lowest form found, whatever its form in a real solid, liquid or vapour. Molecules are chosen to fill series, and some have never been made.", "series": ["Loss of L from MgCp2L as a neutral molecule, in the gas"], "method": {"program": "Our DFT code, in Gaussian basis sets, with all electrons and scalar relativity (X2C).", "structures": "Shapes, conformers and spins were searched with the learned potential OrbMol-v2. The lowest few of each spin were then relaxed in PBE0-D3(BJ), which also gave the harmonic vibrations. That used x2c-TZVPPall on C and H, and the energies' basis on other atoms.", "energies": "Single points on those structures, each with a search for lower electronic states, in x2c-TZVPPall (quadruple zeta from K on) with added diffuse functions, and with no counterpoise correction. Open shells are unrestricted, and so is a singlet where that lowers it. Each species has the spin that is lowest in ωB97M-V, which is the main method. ωB97M(2) is a double hybrid.", "CCSD(T)": "On restricted Hartree–Fock orbitals, in x2c-TZVPPall, plus MP2's change on going to x2c-QZVPPall with added diffuse functions. Hf to Hg instead have cc-pwCVTZ-PP and cc-pwCVQZ-PP, with core potentials. The valence is correlated, with any shells just under it, and the rest is frozen. It isn't extrapolated to a complete basis.", "ωB97M-V in PySCF": "A repeat in a second code, PySCF, on the same structures, in def2-TZVPPD, which has core potentials beyond Kr and otherwise no relativity.", "thermal_terms": "An ideal gas at 1 bar, of rigid rotors with PBE0-D3(BJ)'s unscaled harmonic vibrations. The entropy of modes under about 100 cm⁻¹ is damped by Grimme's formula. Only one conformer counts, so entropies and free energies of floppy molecules are rough. All the methods share these terms, and the spin–orbit shift.", "charges_and_bond_orders": "Intrinsic charges and spin populations come from our DFT code's own form of intrinsic atomic orbitals, and bond orders are Wiberg–Mayer indices in similar orbitals.", "spin_orbit_coupling": "Only degenerate radicals' first-order lowering is counted, from their PBE0 orbitals, or for a free atom from our DFT code's built-in PBE atom."}, "check_against_measurements": "This reaction counts as unchecked, as the check had too few cases like it. On 25 measured binding enthalpies of neutral ligands (mostly CO on transition metals, and amines and ethers on group 13), ωB97M-V is off by a mean of 13 kJ/mol (12%), and misses the marks that were set beforehand.", "check_of_the_search": "Of 139 random reactions that were searched again, with 2.5 times the effort and other random starts, 0 of 263 species and 2 of 32 saddles came out over 4 kJ/mol lower. The largest fall in a barrier was 41 kJ/mol (13%). The reaction enthalpies moved by a mean of 0.1 kJ/mol (0.04%). That leaves out 1 whose repeat hadn't ended.", "products_less_reactants": {"enthalpy_at_298_K_kJ_per_mol": {"ωB97M-V": 45.5, "PBE0-D3(BJ)": 49.8, "r²SCAN-D4": 47.5, "ωB97M(2)": 46.0, "CCSD(T)": 44.2, "ωB97M-V in PySCF": 45.5}, "agreement": "The 6 values agree on its sign. They span 6 kJ/mol, or 12% of ωB97M-V's.", "its_parts_kJ_per_mol": {"ωB97M-V electronic energy": 51.5, "spin–orbit shift": 0.0, "PBE0-D3(BJ) zero-point energy": -6.0, "heating to 298 K": 0.0}, "PBE0-D3(BJ)_entropy_at_298_K_J_per_mol_K": 138, "ωB97M-V_Gibbs_energy_at_1_bar_kJ_per_mol": {"298 K": 4, "500 K": -25, "700 K": -55}, "D3(BJ)_dispersion's_part_of_PBE0's_value_kJ_per_mol": 19.6}, "the_broken_bond_in_PBE0-D3(BJ)": {"ligand": "NH2Me", "distances_Å": {"Mg–N": 2.125}, "bond_order": 0.2, "relaxed_force_constant_N_per_m": 97, "ligand's_intrinsic_charge_e": 0.05, "ligand's_Bader_charge_e": -0.02, "electronic_energy_to_part_the_unrelaxed_fragments_kJ_per_mol": 147, "their_relaxation_afterwards_kJ_per_mol": {"the rest": -90, "the ligand": -1}}, "ceilings_on_the_rate": {"method": "A rough ceiling, as no path was searched: the equilibrium constant, times the rate at which the two products would rejoin if every collision of hard spheres 5 Å across did so, and at most kT/h. A barrier to rejoining, a change of spin or the need to line up makes the real rate lower, perhaps by powers of ten. It's the forward rate alone, in the high-pressure limit, so a small molecule at a reactor's pressure can be far slower, and a surface far faster. The rates aren't checked against measurements, and an error of 10 kJ/mol changes one 8-fold at 300 °C. The methods share their entropies, whose error can be tenfold too, and isn't in the spread.", "200 °C": {"log10_of_the_rate_per_s": {"ωB97M-V": 12.2, "PBE0-D3(BJ)": 11.8, "r²SCAN-D4": 12.0, "ωB97M(2)": 12.2, "CCSD(T)": 12.4}, "spread_across_methods_in_powers_of_ten": 0.6, "in_ωB97M-V": {"set_by": "the products' parting", "ΔH_kJ_per_mol": 43, "log10_of_the_prefactor_of_exp(−ΔH/RT)_per_s": 17.0}}, "300 °C": {"log10_of_the_rate_per_s": {"ωB97M-V": 13.1, "PBE0-D3(BJ)": 12.7, "r²SCAN-D4": 12.9, "ωB97M(2)": 13.1, "CCSD(T)": 13.1}, "spread_across_methods_in_powers_of_ten": 0.3, "at the cap that kT/h sets": ["ωB97M-V", "CCSD(T)"]}, "400 °C": "In every method it's at the cap that kT/h sets, 10^13.1 per s, so the energies don't limit it."}, "species": [{"species": "MgCp2(NH2Me)", "name": "bis(cyclopentadienyl)(methylamine)magnesium", "formula": "C11H15MgN", "spin": "singlet", "starts_relaxed": {"by the learned potential": 48, "by DFT, until clearly higher": 3}, "in_PBE0-D3(BJ)": {"bonds_to_the_centre": [{"ligand": "Cp", "count": 1, "binds": "by 2 of its 5 possible donor atoms", "distances_Å": {"Mg–C": [2.305, 2.316, 2.967, 2.983, 3.324]}, "sum_of_those_bonds'_orders": 0.24, "ligand's_intrinsic_charge_e": -0.83}, {"ligand": "Cp", "count": 1, "binds": "by 5 of its 5 possible donor atoms", "distances_Å": {"Mg–C": [2.362, 2.364, 2.367, 2.374, 2.386]}, "sum_of_those_bonds'_orders": 0.27, "ligand's_intrinsic_charge_e": -0.9}, {"ligand": "NH2Me", "count": 1, "distances_Å": {"Mg–N": 2.125}, "bond_order": 0.2, "relaxed_force_constant_N_per_m": 97, "ligand's_intrinsic_charge_e": 0.05}], "angles_degrees": {"Cp–Mg–Cp": [134], "Cp–Mg–N": [104, 122]}, "centre's_charge_e": {"intrinsic": 1.69, "Bader": 1.7}, "dipole_moment_D": 3.97, "highest_filled_level_eV": -5.81, "orbital_gap_eV": 5.29, "zero_point_energy_kJ_per_mol": 614.3, "entropy_at_298_K_J_per_mol_K": 492, "strongest_harmonic_infrared_bands_[cm⁻¹,km/mol]": [[582, 93], [766, 279], [777, 101], [794, 171], [3389, 172]], "atoms_Å": "Mg 0.000 0.000 0.000; C 0.672 -1.407 2.524; C -0.020 -0.201 2.296; C 0.951 0.795 1.957; C 2.217 0.179 1.988; C 2.044 -1.167 2.348; H 0.220 -2.344 2.818; H -1.067 -0.019 2.498; H 0.760 1.855 1.857; H 3.160 0.672 1.794; H 2.834 -1.895 2.473; C -1.388 1.814 -0.602; C -2.211 0.675 -0.493; C -1.825 -0.242 -1.499; C -0.769 0.338 -2.233; C -0.487 1.603 -1.672; H -1.436 2.693 0.023; H -3.005 0.532 0.225; H -2.286 -1.200 -1.692; H -0.267 -0.105 -3.082; H 0.258 2.302 -2.022; C 0.768 -2.815 -0.949; N 1.355 -1.515 -0.619; H 0.074 -2.706 -1.782; H 0.211 -3.175 -0.085; H 1.520 -3.563 -1.212; H 1.952 -1.197 -1.373; H 1.932 -1.588 0.221"}}, {"species": "MgCp2", "name": "bis(cyclopentadienyl)magnesium", "formula": "C10H10Mg", "spin": "singlet", "starts_relaxed": {"by the learned potential": 32, "by DFT, until clearly higher": 1}, "in_PBE0-D3(BJ)": {"bonds_to_the_centre": [{"ligand": "Cp", "count": 2, "binds": "by 5 of its 5 possible donor atoms", "distances_Å": {"Mg–C": [2.323, 2.323, 2.323, 2.324, 2.324]}, "sum_of_those_bonds'_orders": 0.31, "ligand's_intrinsic_charge_e": -0.9}], "angles_degrees": {"Cp–Mg–Cp": [180]}, "centre's_charge_e": {"intrinsic": 1.79, "Bader": 1.71}, "dipole_moment_D": 0.01, "highest_filled_level_eV": -6.36, "orbital_gap_eV": 6.09, "zero_point_energy_kJ_per_mol": 439.6, "entropy_at_298_K_J_per_mol_K": 390, "strongest_harmonic_infrared_bands_[cm⁻¹,km/mol]": [[502, 90], [797, 558], [1035, 85], [1154, 8], [3247, 12]], "atoms_Å": "Mg 0.000 0.000 0.000; C 0.705 0.125 -2.211; C 1.065 1.336 -1.575; C -0.123 1.995 -1.184; C -1.218 1.192 -1.578; C -0.707 0.036 -2.212; H 1.387 -0.598 -2.632; H 2.071 1.699 -1.426; H -0.184 2.951 -0.685; H -2.263 1.426 -1.433; H -1.291 -0.767 -2.636; C 0.603 0.013 2.243; C 1.249 -1.086 1.632; C 0.253 -1.985 1.184; C -1.008 -1.440 1.519; C -0.792 -0.205 2.173; H 1.090 0.864 2.696; H 2.316 -1.222 1.536; H 0.426 -2.927 0.686; H -1.968 -1.894 1.321; H -1.558 0.448 2.564"}}, {"species": "MeNH2", "name": "methylamine", "formula": "CH5N", "smiles": "CN", "spin": "singlet"}], "run_times": ["search over shapes, conformers and spins, with the learned potential OrbMol-v2, 3 runs (7 to 28 atoms): 12 to 431 s each on 4 vCPUs (AMD EPYC, Intel Xeon).", "PBE0-D3(BJ) relaxations and vibrations, in our DFT code (28 atoms): 231 s on 16 vCPUs (AMD EPYC).", "single points in four functionals, with PBE0's charges and bond orders, in our DFT code (28 atoms): 133 s on 16 vCPUs (AMD EPYC).", "PBE0-D3(BJ) relaxations and vibrations, in our DFT code (21 atoms): 76 s on 8 vCPUs (AMD EPYC).", "single points in four functionals, with PBE0's charges and bond orders, in our DFT code (21 atoms): 90 s on 8 vCPUs (AMD EPYC).", "PBE0-D3(BJ) relaxations and vibrations, in our DFT code (7 atoms): 18 s on 4 vCPUs (AMD EPYC).", "single points in four functionals, with PBE0's charges and bond orders, in our DFT code (7 atoms): 11 s on 4 vCPUs (AMD EPYC).", "CCSD(T) in a triple-zeta basis, and MP2 in a quadruple-zeta one, in our DFT code (28 atoms): 43 s on one H200.", "CCSD(T) in a triple-zeta basis, and MP2 in a quadruple-zeta one, in our DFT code (21 atoms): 328 s on 32 vCPUs (AMD EPYC).", "CCSD(T) in a triple-zeta basis, and MP2 in a quadruple-zeta one, in our DFT code (7 atoms): 5 s on 4 vCPUs (AMD EPYC).", "PBE0-D3(BJ) single points of the two unrelaxed fragments, in our DFT code (21 atoms): 15 s on 8 vCPUs (AMD EPYC)."]}